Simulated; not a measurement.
{"formula": "Lu2CAt2", "space_group": "P-3m1", "property": "spin–orbit splittings at the band edges", "method": {"name": "r²SCAN with spin–orbit coupling", "program": "dft", "known_error": "In our tests on 11 semiconductors with no atom heavier than tellurium, r²SCAN's split-off energies were typically 5% under the measured ones (in Carrier and Wei, arXiv:cond-mat/0403409), while its gaps are usually too narrow, and its spin splittings have had only one test against measurement (Sakano et al., arXiv:1205.3005)."}, "notes": ["The bands, and so the gap, were made self-consistent with spin–orbit coupling, with no atom moved.", "The remaining notes are on the crystal's structure and ground state.", "Nearly all the compounds of At from which the hull is built are copies of like elements' compounds, so a missing competing phase is likelier than usual.", "Spin–orbit coupling, left out unless a result names it, is strong in At. In our r²SCAN tests it raised four astatides' formation energies by 0.2 eV per At atom, lowered KAtF₄'s by as much, and narrowed the astatides' gaps by up to 0.9 eV.", "With spin–orbit coupling a gap in r²SCAN+rVV10 is usually too narrow, so it needn't be nearer the real one than the gap without."], "caution": "The crystal's structure or ground state is in some doubt; see the notes after the results.", "values": {"r²SCAN_gap_without_the_coupling_eV": 0.27, "r²SCAN_gap_with_the_coupling_eV": 0.0}, "structure": {"cell": {"a": 3.813, "c": 10.541}, "sites": [["Lu", "2d", "1/3", "2/3", 0.1176], ["C", "1a", 0, 0, 0], ["At", "2d", "1/3", "2/3", 0.6722]], "relaxed_in": "r²SCAN+rVV10", "starting_structure": "a guess, made by putting other elements into another crystal's structure, with its cell estimated from like compounds, by learned potentials and a fit to DFT's volumes"}, "ground_state": {"method": "r²SCAN+rVV10", "program": "dft", "energy_above_hull_meV_per_atom": 0, "magnetic_order": "none"}, "notes_on_the_results": {"notes": ["With the coupling any gap is under 0.05 eV in this functional, so there are no band edges to tell of.", "The remaining notes are on the crystal's structure and ground state.", "In r²SCAN+rVV10, a gap as narrow as this crystal's is often half the real one, or less.", "Spin–orbit coupling takes the ground state's density of states at the Fermi level from 0.00 to 0.15 per eV per atom."]}, "run_times": {"this_property": ["r²SCAN single point, 2 runs (5 atoms): 5 s (72 k-points) and 12 s (400 k-points) on 4 vCPUs (AMD EPYC).", "r²SCAN single point with band energies, 2 runs (5 atoms, 192 k-points): 8 s (bands at 27 k-points) and 13 s (bands at 116 k-points) on 4 vCPUs (AMD EPYC).", "r²SCAN+SOC single point with band energies (5 atoms, 144 k-points, with a search for the band edges over many further k-points): 82 s on 16 vCPUs (Intel Xeon).", "Together these used 24 vCPU-minutes."]}}